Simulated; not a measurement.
{"formula": "KCr(SO4)2", "space_group": "P-3", "property": "refractive index and optical absorption", "method": {"name": "r²SCAN+U by independent particles, moved to HSE06's gap, without excitons, local fields, phonons or spin–orbit coupling", "program": "dft", "known_error": "We have no test on magnets, and in our tests on 54 other crystals with direct gaps over 1.2 eV, it missed the refractive index measured below the gap by 3% on average."}, "notes": ["In a magnet one shift for all transitions is crude, and those within an ion's own shell, which colour many such crystals, are missing.", "The onsets share the error of HSE06's gap. In our tests on 44 magnetic insulators of 3d metals, HSE06 missed the measured gap, mostly an edge of absorption, by 0.7 eV on average, and was usually too wide.", "The remaining notes are on the crystal's structure and ground state.", "In our tests on oxides, the gap in r²SCAN with a U missed measured ones by 0.5 eV on average, and was about as often too wide as too narrow.", "r²SCAN+U can choose the wrong magnetic order, or give one to a crystal that really has none."], "caution": "The crystal's structure or ground state is in some doubt; see the notes after the results.", "structure": {"cell": {"a": 4.769, "c": 8.029}, "sites": [["K", "1a", 0, 0, 0], ["Cr", "1b", 0, 0, 0.5], ["S", "2d", "1/3", "2/3", 0.2898], ["O", "2d", "1/3", "2/3", 0.1093], ["O", "6g", 0.0594, 0.3561, 0.352]], "relaxed_in": "r²SCAN+U (U = 1 eV on Cr)", "starting_structure": "a calculated one from the Open Quantum Materials Database"}, "values": {"refractive_index_at_long_wavelengths": 1.66, "electronic_permittivity": 2.74, "refractive_index_at_589_nm": 1.67, "refractive_index_at_589_nm_by_polarisation": {"across c": 1.67, "along c": 1.68}, "birefringence_at_long_wavelengths": 0.007, "birefringence_at_589_nm": 0.007, "abbe_number": 48, "onset_of_direct_absorption_at_1_per_μm_eV": 5.08, "onset_above_band_gap_eV": 0.05, "onset_of_direct_absorption_at_10_per_μm_eV": 5.34, "direct_absorption_at_589_nm_per_μm": 0, "efficiency_of_an_ideal_solar_cell_0.5_μm_thick_by_direct_absorption_percent": 0.0}, "ground_state": {"method": "r²SCAN+U", "program": "dft", "energy_above_hull_meV_per_atom": 0, "magnetic_order": "ferromagnetic", "kind_of_order_is_decided_in_this_method": false}, "notes_on_the_results": {"notes": ["Every transition is moved up by 1.57 eV, which makes the least direct gap 5.06 eV, as in HSE06. The band gap in HSE06 is 5.03 eV, and without phonons nothing is absorbed between the two.", "The transition across r²SCAN+U's least direct gap, at L, is forbidden or nearly so: its Kane energy 2|p|²/m is under 0.01 eV. No transition at that point up to 3.0 eV higher has a mean Kane energy of 1 eV.", "The polarisations' onsets lie close together: their spread, from where one reaches 1 per μm to where all do, is 0.02 eV.", "Up to 12 eV, the mean ε₂, smoothed, has 5 peaks, of which the lowest in energy and the most prominent are 0.65 at 5.4 eV, 1.5 at 6.1 eV, 2.0 at 7.0 eV and 2.0 at 9.1 eV.", "The remaining notes are on the crystal's structure and ground state.", "The magnetic order is undecided, since the lowest states are too close to rank with confidence."]}, "run_times": {"this_property": ["HSE06 single point with band energies (12 atoms, 36 k-points, bands at 4 k-points, spin-polarised): 32 s on 16 vCPUs (AMD EPYC).", "r²SCAN+U single point with independent-particle optics, 2 runs (12 atoms, 8×8×8 k-mesh, spin-polarised): 21 s (1 k-point for the optics, 25 empty bands) and 3.6 min (41 empty bands) on 16 vCPUs (AMD EPYC).", "Together these used 72 vCPU-minutes."]}}